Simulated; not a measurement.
{"formula": "MgZn2TeO6", "space_group": "C2/c", "property": "Seebeck coefficient against doping and temperature", "of": {"carriers": "electrons"}, "method": {"name": "Boltzmann equation at a constant relaxation time, on HSE06's bands with spin–orbit coupling, as our own script fitted them to its levels and r²SCAN's", "program": "The DFT code and BoltzTraP2 26.3.1", "known_error": "In our only tests with gaps over 1 eV in r²SCAN, on three oxides and TiCoSb, whose gaps reach 2.2 eV, it fell short of all 14 measured coefficients, typically by a third."}, "notes": ["BoltzTraP2 interpolated the bands from 312 k-points that symmetry leaves distinct, and misses further points near the edges by about 2 meV.", "Each mass is that of one parabolic band with as many electrons and the same conductivity or Seebeck coefficient.", "The values without an axis are for grains of all orientations side by side. In so low a symmetry the axes are the conductivity's principal ones, which are found anew at each doping and temperature.", "While one sign of carrier conducts, the coefficient depends on how the relaxation time changes with energy, and not on its length. The second set of values has scattering in proportion to the density of states, which in doped crystals missed measurements by more, nearly always falling short, and sometimes had the wrong sign.", "The highest power factor is sought among the dopings of 10¹⁷ to 10²¹ per cm³ that give the coefficient the carriers' own sign, and leave the Fermi level within 0.5 eV of the gap.", "Doping only moves the Fermi level in the static crystal's bands, which is crude at 10²¹ per cm³. Phonon drag and polarons are left out, and whether the crystal can be so doped or so heated isn't calculated.", "The remaining notes are on the crystal's structure and ground state.", "The gap in r²SCAN is typically 20 to 30% too narrow, by our tests."], "caution": "Some of these results are doubtful; see the notes after them.", "structure": {"cell": {"a": 9.642, "b": 8.989, "c": 5.307, "beta": 97.73}, "sites": [["Mg", "4e", 0, 0.0862, 0.25], ["Zn", "8f", 0.1866, 0.4026, 0.2977], ["Te", "4e", 0, 0.7377, 0.25], ["O", "8f", 0.1047, 0.2463, 0.0799], ["O", "8f", 0.1086, 0.0973, 0.6258], ["O", "8f", 0.1258, 0.406, 0.6387]], "relaxed_in": "r²SCAN", "starting_structure": "a guess, made by putting other elements into another crystal's structure, and relaxing or resizing it with learned potentials"}, "values": {"net_doping_per_cm3": [1e+18, 1e+19, 1e+20, 1e+21], "seebeck_coefficient_microvolt_per_K": {"300 K": [-353, -168, -47, null], "600 K": [-443, -250, -91, null], "900 K": [-497, -301, -128, null]}, "seebeck_coefficient_with_scattering_by_density_of_states_microvolt_per_K": {"300 K": [-304, -129, -27, null], "600 K": [-393, -203, -57, null], "900 K": [-445, -251, -85, null]}, "seebeck_coefficient_by_axis_microvolt_per_K": {"best conducting": {"300 K": [-354, -169, -48, null], "600 K": [-444, -250, -92, null], "900 K": [-498, -302, -129, null]}, "second": {"300 K": [-353, -168, -47, null], "600 K": [-443, -250, -91, null], "900 K": [-497, -301, -127, null]}, "third": {"300 K": [-353, -168, -47, null], "600 K": [-442, -249, -90, null], "900 K": [-496, -300, -126, null]}}, "conductivity_over_relaxation_time_1e18_per_ohm_m_s": {"300 K": [0.082, 0.82, 7.5, null], "600 K": [0.08, 0.79, 7.4, null], "900 K": [0.077, 0.76, 7.2, null]}, "conductivity_over_relaxation_time_by_axis_1e18_per_ohm_m_s": {"best conducting": {"300 K": [0.088, 0.87, 8.1, null], "600 K": [0.086, 0.85, 8.0, null], "900 K": [0.083, 0.82, 7.8, null]}, "second": {"300 K": [0.081, 0.8, 7.3, null], "600 K": [0.078, 0.77, 7.2, null], "900 K": [0.075, 0.75, 7.0, null]}, "third": {"300 K": [0.079, 0.78, 7.1, null], "600 K": [0.076, 0.75, 7.0, null], "900 K": [0.073, 0.72, 6.8, null]}}, "fermi_level_above_the_conduction_band_bottom_eV": {"300 K": [-0.04, 0.04, 0.22, null], "600 K": [-0.14, 0.0, 0.21, null], "900 K": [-0.25, -0.07, 0.19, null]}, "conductivity_mass_in_electron_masses": {"300 K": [0.34, 0.34, 0.37, null], "600 K": [0.35, 0.36, 0.38, null], "900 K": [0.37, 0.37, 0.39, null]}, "seebeck_mass_in_electron_masses": {"300 K": [0.33, 0.34, 0.34, null], "600 K": [0.34, 0.34, 0.35, null], "900 K": [0.34, 0.34, 0.35, null]}, "highest_power_factor_over_relaxation_time_1e10_W_per_m_K2_s": {"300 K": 2.4, "600 K": 6.5, "900 K": 12}, "doping_at_that_power_factor_per_cm3": {"300 K": 2e+19, "600 K": 5e+19, "900 K": 9e+19}, "seebeck_coefficient_at_that_power_factor_microvolt_per_K": {"300 K": -131, "600 K": -135, "900 K": -135}, "gap_of_these_bands_eV": 3.85}, "ground_state": {"method": "r²SCAN", "program": "dft", "energy_above_hull_meV_per_atom": 0, "magnetic_order": "none"}, "notes_on_the_results": {"notes": ["The bands are r²SCAN's, corrected by a fit to HSE06's own levels at 39 k-points. Near the edges the fit misses a point that is left out of it by about 5 meV, on average.", "The bands have a gap of 3.85 eV, against a gap of 2.65 eV in r²SCAN with spin–orbit coupling.", "Within 0.3 eV of their bottom, the conduction bands have minima at Γ (one valley).", "A null Seebeck coefficient at one doping is where the Fermi level would lie over 0.5 eV beyond the gap, which wasn't calculated."]}, "run_times": {"this_property": ["r²SCAN+SOC single point with band energies, 8 runs (20 atoms, 48 k-points): from 16 s (bands at 9 k-points) to 36 s (bands at 69 k-points) on 16 vCPUs (AMD EPYC), summing to 3.8 min.", "Gaussian-process model of a hybrid's correction to the bands, 3 runs: 2 s each on 4 vCPUs (Intel Xeon), summing to 6 s.", "HSE06+SOC single point with band energies, 3 runs (20 atoms, 16 k-points, light settings): from 1.7 min (bands at 9 k-points) to 2.0 min (bands at 12 k-points) on 16 vCPUs (AMD EPYC), summing to 5.7 min.", "BoltzTraP2, band interpolation and Boltzmann transport (20 atoms, 14 bands, 312 irreducible k-points): 6 s on 4 vCPUs (Intel Xeon).", "BoltzTraP2, band interpolation and search for valleys (20 atoms, 14 bands, 312 irreducible k-points): 3 s on 4 vCPUs (Intel Xeon).", "Together these used 2.6 vCPU-hours."]}}